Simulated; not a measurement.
{"formula": "DyCo(CN)6", "space_group": "P6_3/mmc", "property": "electric field gradients and quadrupole couplings", "method": {"name": "r²SCAN", "program": "our DFT code", "known_error": "In our tests on 74 crystals, 83 quadrupole couplings of various elements lay typically 10% from the measured ones, and within 25% four times in five, though small ones can be far off."}, "notes": ["The gradients are for atoms at rest. Vzz is the tensor's principal value of largest size. A coupling is the size of eQVzz/h, for the isotope's tabulated quadrupole moment Q (Stone, IAEA, INDC(NDS)-0833, 2021).", "Any hyperfine field from the 4f moments of Dy is left out.", "The remaining notes are on the crystal's structure and ground state.", "Dy is calculated as trivalent, with its 4f electrons held in the core, so their moment and levels are left out. Its PAW file is pslibrary's, regenerated with an added f projector that was set by agreement with VASP.", "The gap in r²SCAN is usually too narrow, but the 4f levels that are left out, above all Pr's and Tb's, can really lie inside a wide gap, and make the real one narrower still.", "r²SCAN puts the magnetic metals Cr, Fe and Co too low in energy beside many of their compounds, so this crystal's energy above the hull may be too high."], "values": {"sites": {"Dy": {"Vzz_1e21_V_per_m2": null}, "Co": {"Vzz_1e21_V_per_m2": -0.171, "asymmetry": 0.0, "Vzz_axis": "along c", "isotope": "59Co", "quadrupole_coupling_size_MHz": 1.74, "highest_NQR_line_MHz": 0.373}, "C": {"Vzz_1e21_V_per_m2": -5.66, "asymmetry": 0.05}, "N": {"Vzz_1e21_V_per_m2": -5.37, "asymmetry": 0.01, "isotope": "14N", "quadrupole_coupling_size_MHz": 2.65, "highest_NQR_line_MHz": 2.0}}}, "structure": {"cell": {"a": 7.413, "c": 12.983}, "sites": [["Dy", "2c", "1/3", "2/3", 0.25], ["Co", "2a", 0, 0, 0], ["C", "12k", 0.1183, 0.2366, 0.0834], ["N", "12k", 0.191, 0.382, 0.1362]], "relaxed_in": "r²SCAN", "starting_structure": "a measured one from the Crystallography Open Database"}, "ground_state": {"method": "r²SCAN", "program": "our DFT code", "energy_above_hull_meV_per_atom": 237, "magnetic_order_without_4f_moments": "none"}, "notes_on_the_results": {"notes": ["In 10²¹ V/m², Vzz comes out as −21.2 (asymmetry 0.00) at Dy. That isn't given as a value, since the 4f electrons are frozen as a round shell, which leaves out their own gradient.", "By Löwdin's projections, Co's d orbitals hold 7.60 electrons, and dxy + dx²−y² − (dxz + dyz)/2 − dz² is 0.00, with z along the axis of Vzz. These counts move charge from anions to cations, so they compare only between sites with like neighbours, and to about 0.03 electron. A positive imbalance makes Vzz more positive, but uneven p orbitals, which aren't counted, often outweigh it."]}, "run_times": {"this_property": ["Our DFT code, r²SCAN single point with electric field gradients (28 atoms, 75 k-points): 21 s on 4 vCPUs (AMD EPYC).", "Our DFT code, r²SCAN single point (28 atoms, 75 k-points): 33 s on 4 vCPUs (AMD EPYC).", "Together these used 3.6 vCPU-minutes."]}}